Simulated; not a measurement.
{"film": "amorphous SiOCN with 11% H", "gas": "CH₃OH", "bond": "Si–O", "reaction": "Si–O + CH₃OH → Si–OCH₃ + H–O", "method": "Plane-wave PAW DFT in VASP 6.6.1, at Γ, in fixed periodic cells with one molecule and no spin. The learned potential PET-MAD, with D3(BJ), proposed paths from each bond's roomiest sides, chose the bonds that DFT repeats, and chose the optimiser's steps. r²SCAN+rVV10 converged every minimum and saddle on its own forces at 400 eV, and relaxed down both sides of each saddle. Vibrations, and the energies that an outcome or a doubt quotes, are also at those settings. The other energies are single points at those structures, at 600 eV and with harder PAW datasets for most non-metals, in r²SCAN+rVV10, r²SCAN, rev-vdW-DF2 and PBE0-D3(BJ), of which the last three may prefer other structures. The top and the products were also tried as a triplet and with opposed spins, in r²SCAN+rVV10.", "cells": "The film is modelled by 5 periodic cells, with no surface, which were chosen from 12 for a low energy and a wide gap. Each was built from chosen groups, with no dangling bond, by Wooten, Winer and Weaire's bond switching on our own rough springs, at a chosen 2.25 g/cm³, so its chemistry is assumed, and a deposited film has more defects. The learned potential PET-MAD-S 1.6 then relaxed each, with or without a brief anneal, and kept whichever of 40 or more local disturbances lowered it, and r²SCAN+rVV10 relaxed it to zero stress. This record uses 3 of them, with their atoms relaxed again in VASP.", "atoms_in_a_cell": {"Si": 40, "O": 40, "N": 18, "C": 10, "H": 14}, "check_against_measurements": "These reactions missed our check against the literature, which is thin, and covers only H₂O and H₂ at Si–O, Ge–O, Si–Si and Si–N. With zero-point energies, r²SCAN+rVV10's lowest energies of reaction were 0.5 to 1.6 eV under four measured enthalpies, in silica, a sodium silicate and amorphous silicon, with one sign right. That mean error of 1.1 eV, or 530% of their size, misses both our first mark of 35% and the looser 0.3 eV that replaced it. Looking afterwards, we found each measured value between our lowest and typical ones, so these quickly made cells' most strained bonds are probably weaker than those that such measurements see. Only two of three measured orders were right, as H₂ came out harder to free from silicon than from its nitride. Two barriers met their mark of 25% on average, which says little: H₂'s release from silicon was 36% too high, and SiO₂'s typical barrier for H₂O matched a value that a model only extrapolates from the growth of cracks.", "known_errors": "In 14 such reactions of small molecules, all four functionals put the top too low against CCSD(T), by 0.16 to 0.23 eV on average (12 to 18%). So their agreement doesn't bound the error, and a rate may be 10³ to 10⁴ times too high at 25 °C, though tunnelling would raise the true one. Their energies of reaction were 0.03 to 0.05 eV off (4 to 8%). At 26 bonds in films, none of them a sulphide or selenide, our second DFT code agreed in r²SCAN+rVV10 to about 0.01 eV (1 to 2%). So did a 2×2×2 mesh, but for In₂O₃ and silicon's Si–Si, where it was 0.05 to 0.08 eV higher (3 to 13%). The search can miss the molecule's lowest pose near a bond, which leaves a barrier too low. The rest is by the learned potential. In a cell twice as wide, tops moved by 0.05 eV on average (3%) and products by 0.08 eV (13%), mostly down. The choice of random bonds leaves a typical value unsure by about 0.2 eV (11% of a top, and 27% of an energy of reaction), and a lowest value depends on these cells' few most strained bonds. In eight cases of silicon's compounds with no metal, a search with twice the effort moved no lowest or median top or energy of reaction by over 0.07 eV (7% of their mean size).", "definitions": "The molecule H–Y splits across one of the film's bonds M–X, to give M–Y and X–H. Here M is Si, X is O, and Y is the molecule's O. Energies over the free gas include the strain of making room in a cell of fixed volume, which a surface would spare, and which can outweigh the bonds' own energies in a dense film or for a large molecule. The molecule reacts alone, inside the film. A second molecule, a surface, a charge or a radical can lower the barrier greatly. Other reactions, as where H goes to an atom that isn't bonded to M, weren't searched, and may be easier or end lower. These products too may lie lower once they have moved further apart. The top is the path's highest saddle, and the barrier counts from the lowest minimum found before it, which is usually the intact molecule near the bond or bound to M. Its way through the film to that minimum isn't included, and may be the slower step. The potential also proposed other forms of the molecule and of the products near the path's two ends, and the ways between those and the path weren't followed. The energy of reaction is that of the products' lowest form found. Where the film relaxed lower once the gas was taken away, energies count from that. Rates are for one bond, by harmonic transition-state theory, with no tunnelling or back reaction. Only the molecule, M, X and X's own H vibrate, none more softly than 60 cm⁻¹. A prefactor goes with the barrier as given, and so holds the zero-point term. The rate at 1 bar is the rate once there times the chance that a molecule is there, in equilibrium with an ideal gas, and free energies have each gas at 1 bar. The film needn't last at these temperatures.", "search": "The cells have 240 such bonds. The potential searched 24 at random, and 24 more whose tops or products were their cell's lowest in a quicker look at the rest. At the random ones it found a saddle at 23 and products that didn't last at 1. Those counts aren't DFT's.", "summary_eV": {"the lowest top over the free gas": {"r²SCAN+rVV10": 0.0, "r²SCAN": 0.39, "rev-vdW-DF2": 0.01, "PBE0-D3(BJ)": 0.14}, "the barrier at the bond with the lowest top": {"r²SCAN+rVV10": 0.81, "r²SCAN": 0.84, "rev-vdW-DF2": 0.81, "PBE0-D3(BJ)": 0.94}, "the lowest energy of reaction": {"r²SCAN+rVV10": -0.93, "r²SCAN": -0.54, "rev-vdW-DF2": -0.58, "PBE0-D3(BJ)": -0.98}, "a typical top over the free gas": {"r²SCAN+rVV10": 2.18, "r²SCAN": 2.61, "rev-vdW-DF2": 2.2, "PBE0-D3(BJ)": 2.26, "note": "It's over 3 bonds. M and X stay bonded at 2 of them. A doubt at one of them: The path's own end is only 0.00 eV under its top, so the way on to the products' lowest form may pass higher."}, "a typical barrier": {"r²SCAN": 2.84, "rev-vdW-DF2": 2.72, "PBE0-D3(BJ)": 2.83, "note": "It's over 3 bonds. M and X stay bonded at 2 of them. A doubt at one of them: The path's own end is only 0.00 eV under its top, so the way on to the products' lowest form may pass higher."}, "a typical energy of reaction": {"r²SCAN+rVV10": 1.42, "r²SCAN": 1.87, "rev-vdW-DF2": 1.51, "PBE0-D3(BJ)": 1.45, "note": "It's over 3 bonds. M and X stay bonded at 2 of them."}}, "methods_agree_on": {"the sign of the lowest energy of reaction": true, "the sign of a typical energy of reaction": true, "the order of the bonds' tops": true, "the order of their energies of reaction": false}, "bonds": [{"cell": 2, "atoms_M_and_X": [11, 59], "chosen_for": "being typical", "outcome": "The path has one saddle. The barrier counts from another minimum of the molecule's, which lies 0.11 eV under the path's start. The products' lowest form is 0.67 eV under the path's own end.", "over_the_free_gas_and_the_bare_film_eV": {"top": {"r²SCAN+rVV10": 2.44, "r²SCAN": 2.85, "rev-vdW-DF2": 2.45, "PBE0-D3(BJ)": 2.51}, "products": {"r²SCAN+rVV10": 1.14, "r²SCAN": 1.6, "rev-vdW-DF2": 1.23, "PBE0-D3(BJ)": 1.21}}, "r²SCAN+rVV10": {"zero-point_energies_to_add_eV": {"before the top": 0.11, "top": 0.02, "products": 0.13}, "top's_imaginary_wavenumber_with_the_rest_of_the_film_held_per_cm": 194, "bare_film": {"M's_neighbours_Å": "O 1.62, O 1.64, N 1.69, N 1.78", "X's_neighbours_Å": "Si 1.62, Si 1.62", "angles_at_X_from_M_degrees": [130], "distances_Å": {"M–X": 1.62}, "Bader_charges": {"M": 3.17, "X": -1.63}, "gap_at_Γ_eV": {"r²SCAN+rVV10": 4.34, "PBE0-D3(BJ)": 6.04}}, "before the top": {"distances_Å": {"M–X": 1.6, "M–Y": 4.09, "Y–H": 0.98, "X–H": 3.66}, "Bader_charges": {"M": 3.18, "X": -1.63, "Y": -1.22, "H": 0.62}, "Y's_neighbours_Å": "H 0.98, C 1.43", "gap_at_Γ_eV": {"r²SCAN+rVV10": 4.37, "PBE0-D3(BJ)": 6.07}}, "top": {"distances_Å": {"M–X": 2.01, "M–Y": 1.78, "Y–H": 1.39, "X–H": 1.04}, "Bader_charges": {"M": 3.16, "X": -1.51, "Y": -1.36, "H": 0.65}, "gap_at_Γ_eV": {"r²SCAN+rVV10": 4.16, "PBE0-D3(BJ)": 5.91}}, "products": {"distances_Å": {"M–X": 2.22, "M–Y": 1.65, "Y–H": 3.19, "X–H": 0.97}, "Bader_charges": {"M": 3.17, "X": -1.46, "Y": -1.41, "H": 0.64}, "Y's_neighbours_Å": "C 1.44, Si 1.65", "gap_at_Γ_eV": {"r²SCAN+rVV10": 4.48, "PBE0-D3(BJ)": 6.18}}, "atoms_about_M_at_the_top_Å": "Si(M) 0.00 0.00 0.00; O -0.63 0.91 1.26; N 1.41 0.75 -0.59; O(Y) -0.43 -0.94 -1.45; N 0.55 -1.44 0.99; O(X) -1.36 1.04 -1.05; H(H) -1.11 0.25 -1.69; H 1.41 1.26 -1.46; Si 2.78 -0.06 -0.05; C 0.37 -1.05 -2.62; H 1.43 -0.97 -2.39; Si 0.31 -3.08 0.47; Si -2.99 0.79 -0.87; H 0.09 -0.25 -3.32; O -0.49 -3.28 -0.92; O -3.40 0.43 0.65; H 0.18 -2.01 -3.10; O -3.34 -0.56 -1.64; H -2.90 2.73 -2.03; N -3.63 2.23 -1.53; H -1.89 -2.05 -3.64", "rates": {"25 °C": {"log10_prefactor_per_s": 13.9, "its_range_over_the_methods": [-45.4, -38.4], "free_energy_of_reaction_eV": 1.85}, "400 °C": {"log10_prefactor_per_s": 13.2, "log10_rate_at_1_bar_per_s": -15.2, "its_range_over_the_methods": [-18.3, -15.2], "free_energy_of_reaction_eV": 2.59}, "900 °C": {"log10_prefactor_per_s": 12.9, "log10_rate_at_1_bar_per_s": -7.1, "its_range_over_the_methods": [-8.9, -7.1], "free_energy_of_reaction_eV": 3.54}}}}, {"cell": 2, "atoms_M_and_X": [27, 76], "chosen_for": "being typical", "outcome": "The path has one saddle. The barrier counts from another minimum of the molecule's, which lies 0.15 eV under the path's start. The products' lowest form is 0.12 eV under the path's own end. M and X stay bonded in the products.", "over_the_free_gas_and_the_bare_film_eV": {"before the top": {"r²SCAN+rVV10": -0.78, "r²SCAN": -0.41, "rev-vdW-DF2": -0.71, "PBE0-D3(BJ)": -0.73}, "top": {"r²SCAN+rVV10": 1.95, "r²SCAN": 2.38, "rev-vdW-DF2": 2.05, "PBE0-D3(BJ)": 1.99}, "products": {"r²SCAN+rVV10": 1.44, "r²SCAN": 1.89, "rev-vdW-DF2": 1.58, "PBE0-D3(BJ)": 1.44}}, "barrier_eV": {"r²SCAN+rVV10": 2.72, "rev-vdW-DF2": 2.76, "PBE0-D3(BJ)": 2.72}, "r²SCAN+rVV10": {"zero-point_energies_to_add_eV": {"before the top": 0.05, "top": 0.06, "products": 0.12}, "top's_imaginary_wavenumber_with_the_rest_of_the_film_held_per_cm": 276, "bare_film": {"M's_neighbours_Å": "O 1.64, O 1.66, C 1.84, C 1.94", "X's_neighbours_Å": "Si 1.64, Si 1.66", "angles_at_X_from_M_degrees": [120], "distances_Å": {"M–X": 1.64}, "Bader_charges": {"M": 2.98, "X": -1.63}, "gap_at_Γ_eV": {"r²SCAN+rVV10": 4.34, "PBE0-D3(BJ)": 6.04}}, "before the top": {"distances_Å": {"M–X": 1.64, "M–Y": 5.4, "Y–H": 0.97, "X–H": 3.94}, "Bader_charges": {"M": 2.98, "X": -1.63, "Y": -1.18, "H": 0.62}, "Y's_neighbours_Å": "H 0.97, C 1.43", "gap_at_Γ_eV": {"r²SCAN+rVV10": 4.34, "PBE0-D3(BJ)": 6.03}}, "top": {"distances_Å": {"M–X": 1.77, "M–Y": 2.47, "Y–H": 1.62, "X–H": 1.01}, "Bader_charges": {"M": 2.95, "X": -1.55, "Y": -1.36, "H": 0.68}, "other_bonds_changed": {"made": {"Si–O(Y)": 1}}, "gap_at_Γ_eV": {"r²SCAN+rVV10": 3.8, "PBE0-D3(BJ)": 5.46}}, "products": {"distances_Å": {"M–X": 1.84, "M–Y": 1.8, "Y–H": 3.11, "X–H": 0.98}, "Bader_charges": {"M": 2.99, "X": -1.54, "Y": -1.44, "H": 0.66}, "Y's_neighbours_Å": "C 1.42, Si 1.80, Si 1.93", "other_bonds_changed": {"made": {"Si–O(Y)": 1}}, "gap_at_Γ_eV": {"r²SCAN+rVV10": 4.09, "PBE0-D3(BJ)": 5.74}}, "rates": {"25 °C": {"log10_prefactor_per_s": 10.5, "log10_rate_once_there_per_s": -35.5, "log10_rate_at_1_bar_per_s": -35.5, "its_range_over_the_methods": [-38.4, -35.4], "free_energy_of_reaction_eV": 2.14}, "400 °C": {"log10_prefactor_per_s": 10.3, "log10_rate_once_there_per_s": -10.1, "log10_rate_at_1_bar_per_s": -12.2, "its_range_over_the_methods": [-15.4, -12.2], "free_energy_of_reaction_eV": 2.9}, "900 °C": {"log10_prefactor_per_s": 10.3, "log10_rate_once_there_per_s": -1.5, "log10_rate_at_1_bar_per_s": -5.6, "its_range_over_the_methods": [-7.5, -5.6], "free_energy_of_reaction_eV": 3.87}}}}, {"cell": 3, "atoms_M_and_X": [5, 49], "chosen_for": "a low top", "outcome": "The path has one saddle. The barrier counts from another minimum of the molecule's, which lies 0.19 eV under the path's start.", "over_the_free_gas_and_the_bare_film_eV": {"before the top": {"r²SCAN+rVV10": -0.81, "r²SCAN": -0.45, "rev-vdW-DF2": -0.8, "PBE0-D3(BJ)": -0.8}, "top": {"r²SCAN+rVV10": 0.14, "r²SCAN": 0.53, "rev-vdW-DF2": 0.17, "PBE0-D3(BJ)": 0.26}, "products": {"r²SCAN+rVV10": -0.89, "r²SCAN": -0.51, "rev-vdW-DF2": -0.71, "PBE0-D3(BJ)": -0.83}}, "barrier_eV": {"r²SCAN+rVV10": 0.95, "r²SCAN": 0.98, "rev-vdW-DF2": 0.97, "PBE0-D3(BJ)": 1.06}, "r²SCAN+rVV10": {"zero-point_energies_to_add_eV": {"before the top": 0.05, "top": -0.03, "products": 0.07}, "top's_imaginary_wavenumber_with_the_rest_of_the_film_held_per_cm": 527, "bare_film": {"M's_neighbours_Å": "O 1.61, O 1.62, O 1.63, O 1.63", "X's_neighbours_Å": "Si 1.63, Si 1.65", "angles_at_X_from_M_degrees": [156], "distances_Å": {"M–X": 1.63}, "Bader_charges": {"M": 3.26, "X": -1.63}, "gap_at_Γ_eV": {"r²SCAN+rVV10": 4.68, "PBE0-D3(BJ)": 6.46}}, "before the top": {"distances_Å": {"M–X": 1.62, "M–Y": 4.99, "Y–H": 0.97, "X–H": 4.31}, "Bader_charges": {"M": 3.26, "X": -1.63, "Y": -1.18, "H": 0.62}, "Y's_neighbours_Å": "H 0.97, C 1.44", "gap_at_Γ_eV": {"r²SCAN+rVV10": 4.62, "PBE0-D3(BJ)": 6.42}}, "top": {"distances_Å": {"M–X": 1.96, "M–Y": 1.79, "Y–H": 1.27, "X–H": 1.15}, "Bader_charges": {"M": 3.25, "X": -1.52, "Y": -1.32, "H": 0.63}, "gap_at_Γ_eV": {"r²SCAN+rVV10": 4.65, "PBE0-D3(BJ)": 6.41}}, "products": {"distances_Å": {"M–X": 2.69, "M–Y": 1.62, "Y–H": 3.37, "X–H": 0.97}, "Bader_charges": {"M": 3.24, "X": -1.5, "Y": -1.39, "H": 0.68}, "Y's_neighbours_Å": "C 1.43, Si 1.62", "gap_at_Γ_eV": {"r²SCAN+rVV10": 4.62, "PBE0-D3(BJ)": 6.43}}, "rates": {"25 °C": {"log10_prefactor_per_s": 12.7, "log10_rate_once_there_per_s": -3.4, "log10_rate_at_1_bar_per_s": -3.4, "its_range_over_the_methods": [-5.3, -3.4], "free_energy_of_reaction_eV": -0.27}, "400 °C": {"log10_prefactor_per_s": 11.7, "log10_rate_once_there_per_s": 4.6, "log10_rate_at_1_bar_per_s": 2.7, "its_range_over_the_methods": [-0.3, 2.7], "free_energy_of_reaction_eV": 0.43}, "900 °C": {"log10_prefactor_per_s": 11.4, "log10_rate_once_there_per_s": 7.3, "log10_rate_at_1_bar_per_s": 3.3, "its_range_over_the_methods": [1.6, 3.3], "free_energy_of_reaction_eV": 1.3}}}}, {"cell": 3, "atoms_M_and_X": [5, 77], "chosen_for": "a low top", "outcome": "The path has one saddle. The barrier counts from another minimum of the molecule's, which lies 0.06 eV under the path's start.", "over_the_free_gas_and_the_bare_film_eV": {"before the top": {"r²SCAN+rVV10": -0.81, "r²SCAN": -0.45, "rev-vdW-DF2": -0.8, "PBE0-D3(BJ)": -0.8}, "top": {"r²SCAN+rVV10": 0.0, "r²SCAN": 0.39, "rev-vdW-DF2": 0.01, "PBE0-D3(BJ)": 0.14}, "products": {"r²SCAN+rVV10": -0.84, "r²SCAN": -0.46, "rev-vdW-DF2": -0.75, "PBE0-D3(BJ)": -0.72}}, "barrier_eV": {"r²SCAN+rVV10": 0.81, "r²SCAN": 0.84, "rev-vdW-DF2": 0.81, "PBE0-D3(BJ)": 0.94}, "r²SCAN+rVV10": {"zero-point_energies_to_add_eV": {"before the top": 0.05, "top": -0.05, "products": 0.06}, "top's_imaginary_wavenumber_with_the_rest_of_the_film_held_per_cm": 807, "bare_film": {"M's_neighbours_Å": "O 1.61, O 1.62, O 1.63, O 1.63", "X's_neighbours_Å": "Si 1.63, Si 1.64", "angles_at_X_from_M_degrees": [144], "distances_Å": {"M–X": 1.63}, "Bader_charges": {"M": 3.26, "X": -1.63}, "gap_at_Γ_eV": {"r²SCAN+rVV10": 4.68, "PBE0-D3(BJ)": 6.46}}, "before the top": {"distances_Å": {"M–X": 1.63, "M–Y": 4.99, "Y–H": 0.97, "X–H": 5.32}, "Bader_charges": {"M": 3.26, "X": -1.63, "Y": -1.18, "H": 0.62}, "Y's_neighbours_Å": "H 0.97, C 1.44", "gap_at_Γ_eV": {"r²SCAN+rVV10": 4.63, "PBE0-D3(BJ)": 6.43}}, "top": {"distances_Å": {"M–X": 1.93, "M–Y": 1.8, "Y–H": 1.24, "X–H": 1.19}, "Bader_charges": {"M": 3.25, "X": -1.53, "Y": -1.32, "H": 0.63}, "gap_at_Γ_eV": {"r²SCAN+rVV10": 4.64, "PBE0-D3(BJ)": 6.41}}, "products": {"distances_Å": {"M–X": 3.05, "M–Y": 1.65, "Y–H": 1.75, "X–H": 0.98}, "Bader_charges": {"M": 3.25, "X": -1.48, "Y": -1.38, "H": 0.66}, "Y's_neighbours_Å": "C 1.45, Si 1.65", "gap_at_Γ_eV": {"r²SCAN+rVV10": 4.65, "PBE0-D3(BJ)": 6.45}}, "atoms_about_M_at_the_top_Å": "Si(M) 0.00 0.00 0.00; O 1.26 0.44 -0.94; O 0.63 -0.97 1.18; O -0.42 1.25 1.00; O(Y) -1.29 0.38 -1.20; O(X) -0.49 -1.65 -0.88; H(H) -1.04 -0.80 -1.50; H -0.56 2.31 -1.52; C -1.18 1.56 -2.03; Si 2.02 -1.74 1.36; H -3.06 0.41 1.00; Si -1.57 -2.88 -0.57; H -0.71 1.31 -2.99; O 1.05 -0.86 -3.26; O -2.94 -1.94 -0.43; H -2.18 1.97 -2.19; O -1.43 -3.58 0.91; H -3.98 0.99 -1.09; C -1.42 -4.18 -2.03", "rates": {"25 °C": {"log10_prefactor_per_s": 13.3, "log10_rate_once_there_per_s": -0.4, "log10_rate_at_1_bar_per_s": -0.4, "its_range_over_the_methods": [-2.6, -0.4], "free_energy_of_reaction_eV": -0.25}, "400 °C": {"log10_prefactor_per_s": 12.2, "log10_rate_once_there_per_s": 6.2, "log10_rate_at_1_bar_per_s": 4.2, "its_range_over_the_methods": [1.3, 4.2], "free_energy_of_reaction_eV": 0.41}, "900 °C": {"log10_prefactor_per_s": 11.9, "log10_rate_once_there_per_s": 8.4, "log10_rate_at_1_bar_per_s": 4.4, "its_range_over_the_methods": [2.7, 4.4], "free_energy_of_reaction_eV": 1.24}}}}, {"cell": 3, "atoms_M_and_X": [26, 57], "chosen_for": "being typical", "outcome": "The path has one saddle. The barrier counts from another minimum of the molecule's, which lies 0.06 eV under the path's start. With the rest of the film held, the reacting atoms have no unstable vibration at the top, so their softest stands in for it, and any rate is rougher. The products' lowest form is 0.48 eV under the path's own end. M and X stay bonded in the products.", "over_the_free_gas_and_the_bare_film_eV": {"before the top": {"r²SCAN+rVV10": -0.81, "r²SCAN": -0.45, "rev-vdW-DF2": -0.8, "PBE0-D3(BJ)": -0.8}, "top": {"r²SCAN+rVV10": 2.16, "r²SCAN": 2.59, "rev-vdW-DF2": 2.1, "PBE0-D3(BJ)": 2.27}, "products": {"r²SCAN+rVV10": 1.68, "r²SCAN": 2.13, "rev-vdW-DF2": 1.74, "PBE0-D3(BJ)": 1.71}}, "barrier_eV": {"r²SCAN+rVV10": 2.97, "r²SCAN": 3.04, "rev-vdW-DF2": 2.9, "PBE0-D3(BJ)": 3.07}, "r²SCAN+rVV10": {"zero-point_energies_to_add_eV": {"before the top": 0.05, "top": 0.04, "products": 0.1}, "bare_film": {"M's_neighbours_Å": "O 1.60, O 1.61, O 1.62, C 1.87", "X's_neighbours_Å": "Si 1.60, Si 1.64", "angles_at_X_from_M_degrees": [120], "distances_Å": {"M–X": 1.6}, "Bader_charges": {"M": 3.14, "X": -1.64}, "gap_at_Γ_eV": {"r²SCAN+rVV10": 4.68, "PBE0-D3(BJ)": 6.46}}, "before the top": {"distances_Å": {"M–X": 1.6, "M–Y": 7.62, "Y–H": 0.97, "X–H": 7.26}, "Bader_charges": {"M": 3.14, "X": -1.64, "Y": -1.18, "H": 0.62}, "Y's_neighbours_Å": "H 0.97, C 1.44", "gap_at_Γ_eV": {"r²SCAN+rVV10": 4.62, "PBE0-D3(BJ)": 6.42}}, "top": {"distances_Å": {"M–X": 1.78, "M–Y": 1.85, "Y–H": 1.55, "X–H": 1.02}, "Bader_charges": {"M": 3.13, "X": -1.53, "Y": -1.34, "H": 0.66}, "gap_at_Γ_eV": {"r²SCAN+rVV10": 4.56, "PBE0-D3(BJ)": 6.34}}, "products": {"distances_Å": {"M–X": 1.77, "M–Y": 1.74, "Y–H": 3.27, "X–H": 0.98}, "Bader_charges": {"M": 3.16, "X": -1.52, "Y": -1.45, "H": 0.67}, "Y's_neighbours_Å": "C 1.42, Si 1.74, Si 1.84", "other_bonds_changed": {"made": {"Si–O(Y)": 1}}, "gap_at_Γ_eV": {"r²SCAN+rVV10": 4.5, "PBE0-D3(BJ)": 6.23}}, "rates": {"25 °C": {"log10_prefactor_per_s": 11.2, "log10_rate_once_there_per_s": -39.0, "log10_rate_at_1_bar_per_s": -39.0, "its_range_over_the_methods": [-41.4, -37.8], "free_energy_of_reaction_eV": 2.34}, "400 °C": {"log10_prefactor_per_s": 10.8, "log10_rate_once_there_per_s": -11.4, "log10_rate_at_1_bar_per_s": -13.4, "its_range_over_the_methods": [-16.6, -13.0], "free_energy_of_reaction_eV": 3.07}, "900 °C": {"log10_prefactor_per_s": 10.7, "log10_rate_once_there_per_s": -2.1, "log10_rate_at_1_bar_per_s": -6.2, "its_range_over_the_methods": [-8.0, -5.9], "free_energy_of_reaction_eV": 3.99}}}, "doubts": ["Some of these results are doubtful; see the notes after them."], "notes_on_the_results": {"doubts": ["The path's own end is only 0.00 eV under its top, so the way on to the products' lowest form may pass higher."]}}, {"cell": 3, "atoms_M_and_X": [27, 55], "chosen_for": "low products", "outcome": "The path has one saddle. The barrier counts from another minimum of the molecule's, which lies 0.24 eV under the path's start. That minimum was found close by in another search, which may not be among these runs.", "over_the_free_gas_and_the_bare_film_eV": {"before the top": {"r²SCAN+rVV10": -0.81, "r²SCAN": -0.45, "rev-vdW-DF2": -0.8, "PBE0-D3(BJ)": -0.8}, "top": {"r²SCAN+rVV10": 0.69, "r²SCAN": 1.06, "rev-vdW-DF2": 0.79, "PBE0-D3(BJ)": 0.71}, "products": {"r²SCAN+rVV10": -0.93, "r²SCAN": -0.54, "rev-vdW-DF2": -0.58, "PBE0-D3(BJ)": -0.98}}, "barrier_eV": {"r²SCAN+rVV10": 1.5, "r²SCAN": 1.51, "rev-vdW-DF2": 1.59, "PBE0-D3(BJ)": 1.5}, "r²SCAN+rVV10": {"zero-point_energies_to_add_eV": {"before the top": 0.05, "top": 0.0, "products": 0.08}, "top's_imaginary_wavenumber_with_the_rest_of_the_film_held_per_cm": 161, "bare_film": {"M's_neighbours_Å": "O 1.65, O 1.68, N 1.76, C 1.98", "X's_neighbours_Å": "Si 1.67, Si 1.68", "angles_at_X_from_M_degrees": [153], "distances_Å": {"M–X": 1.68}, "Bader_charges": {"M": 3.04, "X": -1.63}, "gap_at_Γ_eV": {"r²SCAN+rVV10": 4.68, "PBE0-D3(BJ)": 6.46}}, "before the top": {"distances_Å": {"M–X": 1.68, "M–Y": 3.96, "Y–H": 0.97, "X–H": 4.44}, "Bader_charges": {"M": 3.04, "X": -1.64, "Y": -1.18, "H": 0.62}, "Y's_neighbours_Å": "H 0.97, C 1.44", "gap_at_Γ_eV": {"r²SCAN+rVV10": 4.63, "PBE0-D3(BJ)": 6.43}}, "top": {"distances_Å": {"M–X": 2.24, "M–Y": 1.87, "Y–H": 1.03, "X–H": 1.42}, "Bader_charges": {"M": 2.99, "X": -1.54, "Y": -1.34, "H": 0.68}, "gap_at_Γ_eV": {"r²SCAN+rVV10": 4.61, "PBE0-D3(BJ)": 6.4}}, "products": {"distances_Å": {"M–X": 3.06, "M–Y": 1.65, "Y–H": 1.48, "X–H": 1.0}, "Bader_charges": {"M": 3.04, "X": -1.5, "Y": -1.39, "H": 0.66}, "Y's_neighbours_Å": "C 1.44, Si 1.65", "gap_at_Γ_eV": {"r²SCAN+rVV10": 4.69, "PBE0-D3(BJ)": 6.49}}, "rates": {"25 °C": {"log10_prefactor_per_s": 12.6, "log10_rate_once_there_per_s": -12.8, "log10_rate_at_1_bar_per_s": -12.8, "its_range_over_the_methods": [-14.3, -12.8], "free_energy_of_reaction_eV": -0.32}, "400 °C": {"log10_prefactor_per_s": 12.1, "log10_rate_once_there_per_s": 0.9, "log10_rate_at_1_bar_per_s": -1.1, "its_range_over_the_methods": [-3.9, -1.1], "free_energy_of_reaction_eV": 0.35}, "900 °C": {"log10_prefactor_per_s": 11.9, "log10_rate_once_there_per_s": 5.5, "log10_rate_at_1_bar_per_s": 1.4, "its_range_over_the_methods": [-0.2, 1.4], "free_energy_of_reaction_eV": 1.21}}}}], "run_times": ["r²SCAN+rVV10 relaxation of the film alone, in VASP, 3 runs (122 atoms): 182 to 243 s each on 16 vCPUs (AMD EPYC, Intel Xeon).", "a search for the reaction's paths with the learned potential PET-MAD and D3(BJ), 3 runs (128 atoms): 5,407 to 6,536 s each on 8 vCPUs (AMD EPYC).", "r²SCAN+rVV10 search for the saddle and its two sides, in VASP, with the learned potential PET-MAD choosing the steps, 6 runs (128 atoms): 1,616 to 2,478 s each on 16 vCPUs (AMD EPYC, Intel Xeon).", "r²SCAN+rVV10 relaxation of the products, in VASP, with the learned potential PET-MAD choosing the steps, 6 runs (128 atoms): 194 to 553 s each on 16 vCPUs (AMD EPYC).", "single points in r²SCAN+rVV10, then rev-vdW-DF2, then r²SCAN, then PBE0-D3(BJ), in VASP, 21 runs (6 to 128 atoms): 226 to 1,872 s each on 16 vCPUs (AMD EPYC, Intel Xeon).", "r²SCAN+rVV10 vibrations of the reacting atoms, by finite differences, in VASP, 24 runs (122 to 128 atoms): 549 to 3,013 s each on 16 vCPUs (AMD EPYC, Intel Xeon).", "r²SCAN+rVV10 single points with no spin, opposed spins and as a triplet, in VASP, 12 runs (128 atoms): 502 to 995 s each on 16 vCPUs (AMD EPYC, Intel Xeon).", "r²SCAN+rVV10 relaxation of the film once the gas is taken out, in VASP, with the learned potential PET-MAD choosing the steps, 6 runs (122 atoms): 175 to 378 s each on 16 vCPUs (AMD EPYC, Intel Xeon).", "r²SCAN+rVV10 relaxation and vibrations of the free gas, in VASP (6 atoms): 964 s on 16 vCPUs (AMD EPYC)."]}